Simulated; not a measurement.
{"formula": "BaSrZnSe3", "space_group": "Pnma", "property": "spin–orbit splittings at the band edges", "method": {"name": "r²SCAN with spin–orbit coupling", "program": "dft", "known_error": "In our tests on 11 semiconductors with no atom heavier than tellurium, r²SCAN's split-off energies were typically 5% under the measured ones (in Carrier and Wei, arXiv:cond-mat/0403409), while its gaps are usually too narrow, and its spin splittings have had only one test against measurement (Sakano et al., arXiv:1205.3005)."}, "notes": ["The bands, and so the gap, were made self-consistent with spin–orbit coupling, with no atom moved.", "The crystal has an inversion, which with time reversal keeps every level twofold, so no band's spins are split.", "Coordinates of k are in the reciprocal axes of the conventional cell.", "The remaining notes are on the crystal's structure and ground state.", "The gap in r²SCAN+rVV10 is typically 20 to 30% too narrow, by our tests."], "caution": "Some of these results are doubtful; see the notes after them.", "structure": {"cell": {"a": 9.254, "b": 4.341, "c": 16.772}, "sites": [["Ba", "4c", 0.0755, 0.25, 0.2057], ["Sr", "4c", 0.2717, 0.25, 0.9566], ["Zn", "4c", 0.1379, 0.25, 0.6337], ["Se", "4c", 0.1886, 0.25, 0.7776], ["Se", "4c", 0.364, 0.25, 0.5594], ["Se", "4c", 0.4962, 0.25, 0.1006]], "relaxed_in": "r²SCAN+rVV10", "starting_structure": "a calculated one from the Open Quantum Materials Database"}, "values": {"r²SCAN_gap_without_the_coupling_eV": 2.28, "r²SCAN_gap_with_the_coupling_eV": 2.16, "valence_top_at": "Γ", "conduction_bottom_at": "near k = (0.02, 0, 0)", "valence_spin_splitting_meV": 0, "valence_spin_splitting_coefficient_α_eV_Å": 0, "conduction_spin_splitting_meV": 0, "conduction_spin_splitting_coefficient_α_eV_Å": 0}, "ground_state": {"method": "r²SCAN+rVV10", "program": "dft", "energy_above_hull_meV_per_atom": 27, "magnetic_order": "none"}, "notes_on_the_results": {"notes": ["Without the coupling, the valence edge at Γ has three levels within 70 meV. With it, the second pair of levels there lies 37 meV lower than the first, and the third 293 meV lower. The closest fit to one threefold level has a split-off energy of 269 meV. That doesn't count as a value, since without the coupling another level lies only 151 meV beyond them, and may be among those pairs.", "Without the coupling, the conduction edge isn't a threefold level that lies clear of the other bands, so it gets no split-off energy."]}, "run_times": {"this_property": ["r²SCAN single point (24 atoms, 16 k-points): 25 s on 4 vCPUs (AMD EPYC).", "r²SCAN single point (24 atoms, 72 k-points): 16 s on 16 vCPUs (AMD EPYC).", "r²SCAN single point with band energies (24 atoms, 16 k-points, bands at 45 k-points): 24 s on 16 vCPUs (AMD EPYC).", "r²SCAN single point with band energies (24 atoms, 16 k-points, bands at 4 k-points): 29 s on 4 vCPUs (AMD EPYC).", "r²SCAN+SOC single point with band energies (24 atoms, 16 k-points, with a search for the band edges over many further k-points): 37 s on 16 vCPUs (AMD EPYC).", "Together these used 24 vCPU-minutes."]}}